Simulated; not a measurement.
{"formula": "LaAgBr4", "space_group": "C2/m", "property": "Bader charges", "method": {"name": "r²SCAN+rVV10, with Bader's analysis of the density", "program": "our DFT code", "known_error": "In our tests on over 100 crystals, our DFT code's and VASP's mean charges of an element differed by 0.01 e in the median, and by about 0.3 e at most, in perchlorates, where our DFT code's match a calculation with all the electrons."}, "notes": ["A Bader charge is not an oxidation state: in a salt it's usually smaller, and in an alloy it also counts how the atoms share the space.", "Our own script averages the atoms' charges, and gives any maximum of the density on a bond between two like atoms of a non-metal or metalloid to those atoms.", "The remaining notes are on the crystal's structure and ground state.", "r²SCAN+rVV10 puts Cu's and Ag's filled d levels too high, so such a compound's gap is typically 1 to 2 eV too narrow, and can close."], "values": {"mean_charges_e": {"Ag": 0.51, "La": 2.0, "Br": -0.63}, "mean_basin_volumes_Å3": {"Ag": 20.7, "La": 21.5, "Br": 37.4}}, "structure": {"cell": {"a": 14.245, "b": 4.363, "c": 6.901, "beta": 115.98}, "sites": [["Ag", "2a", 0, 0, 0], ["La", "2d", 0, 0.5, 0.5], ["Br", "4i", 0.1343, 0, 0.4698], ["Br", "4i", 0.3762, 0, 0.0364]], "relaxed_in": "r²SCAN+rVV10", "starting_structure": "a calculated one from the Alexandria database"}, "ground_state": {"method": "r²SCAN+rVV10", "program": "our DFT code", "energy_above_hull_meV_per_atom": 100, "magnetic_order": "none"}, "run_times": {"this_property": ["Our DFT code, r²SCAN+rVV10 single point with Bader charges (6 atoms, 192 k-points): 27 s on 4 vCPUs (Intel Xeon)."]}}